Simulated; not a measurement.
{"formula": "Ca2CuF8", "space_group": "C2/m", "property": "band gap and magnetic moments under pressure", "method": {"name": "r²SCAN, from cells of slightly less and more volume with the shape and atoms relaxed, at 0 K", "program": "dft", "known_error": "In our tests of r²SCAN on nine mostly stiff crystals without moments, the gap's dE/d ln V was on average 1.0 eV from the measured one and its dE/dP 7 meV per GPa, though a soft crystal's error per GPa can be many times that, and those tests say nothing of a magnet's slopes."}, "notes": ["The remaining notes are on the crystal's structure and ground state.", "r²SCAN can choose the wrong magnetic order, or give one to a crystal that really has none."], "caution": "Some of these results are doubtful; see the notes after them.", "structure": {"cell": {"a": 9.458, "b": 7.185, "c": 4.435, "beta": 110.17}, "sites": [["Ca", "4i", 0.3409, 0, 0.6407], ["Cu", "2a", 0, 0, 0], ["F", "4i", 0.1124, 0, 0.7626], ["F", "4i", 0.4082, 0, 0.1903], ["F", "8j", 0.1301, 0.177, 0.2621]], "relaxed_in": "r²SCAN", "starting_structure": "a calculated one from the Alexandria database"}, "values": {"gap_slope_with_pressure_meV_per_GPa": -5.6, "gap_slope_with_log_volume_eV": 0.4, "least_direct_gap_slope_with_log_volume_eV": 0.26, "log_moment_slope_with_log_volume": 0.03, "hydrostatic_bulk_modulus_GPa": 70.9}, "ground_state": {"method": "r²SCAN", "program": "dft", "energy_above_hull_meV_per_atom": 40, "band_gap_eV": 0.36, "magnetic_order": "antiferromagnetic"}, "notes_on_the_results": {"notes": ["With 1% less and more volume (steps of 0.01 in ln V), and the shape and atoms relaxed, in the same magnetic order, the pressure changes by +0.73 and −0.69 GPa, which is a bulk modulus of 70.9 GPa. Each 1% of volume changes a by 0.37%, b by 0.42% and c by 0.28%, and the angles too.", "The r²SCAN gap changes by −2 meV when squeezed and by +6 meV when stretched, so dE/d ln V is 0.40 eV and dE/dP is −5.6 meV per GPa. The two sides differ, so that slope is rough.", "The least direct gap changes by −1 meV when squeezed and by +4 meV when stretched, so its dE/d ln V is 0.26 eV and its dE/dP is −3.6 meV per GPa. The two sides differ, so that slope is rough.", "The integral of the spin density's size, which is 0.12 μB per atom, changes by −0.03% when squeezed and by +0.02% when stretched, so d ln m/d ln V is 0.03.", "A slope of under 1 eV in the volume is within the method's error, so even its sign is unsure.", "The remaining notes are on the crystal's structure and ground state.", "Without a U, the gap in r²SCAN of a compound with moments on an open d shell can be several times too narrow."]}, "run_times": {"this_property": ["r²SCAN relaxation in a fixed cell, 7 runs (22 atoms, 144 k-points, spin-polarised): from 21 s (1 step) to 43 s (4 steps) on 16 vCPUs (AMD EPYC), summing to 3.5 min.", "r²SCAN single point with band energies, 3 runs (22 atoms, 144 k-points, bands at 41 k-points, spin-polarised): 22 to 25 s each on 16 vCPUs (AMD EPYC), summing to 71 s.", "Together these used 76 vCPU-minutes."]}}